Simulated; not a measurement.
{"formula": "CsRb(SH)2", "space_group": "Pm", "property": "relaxed structure and formation energy", "method": {"name": "r²SCAN+rVV10", "program": "dft"}, "notes": ["A learned potential took the relaxation's first steps, and DFT finished it. No distortion of lower symmetry was looked for, except any that an order of spins or orbitals brings, so the crystal may be unstable against one.", "The hull is built from a list of measured and predicted phases of these elements, in the same method. Most of those were relaxed by a learned potential and then loosely by DFT, which in a few left the potential's cell as it was.", "The formation energy leaves out zero-point energy, which matters with so much hydrogen.", "A label such as H1 counts that element's sites, in the structure's order.", "The formation energy is relative to bcc Cs, bcc Rb, H₂ molecules and orthorhombic S₈.", "Our list of phases has no other structure of this formula, so none was compared.", "The gap in r²SCAN+rVV10 is typically 20 to 30% too narrow, by our tests."], "structure": {"cell": {"a": 4.654, "b": 5.25, "c": 7.023, "beta": 102.91}, "sites": [["Cs", "1a", 0, 0, 0], ["Rb", "1b", 0.4509, 0.5, 0.5237], ["H", "1a", 0.7074, 0, 0.3544], ["H", "1b", 0.7581, 0.5, 0.1635], ["S", "1a", 0.9482, 0, 0.502], ["S", "1b", 0.499, 0.5, 0.0318]], "relaxed_in": "r²SCAN+rVV10", "before_relaxation": {"source": "a calculated one from the Open Quantum Materials Database", "space_group": "Pm", "cell": {"a": 4.615, "b": 5.348, "c": 7.076, "beta": 102.64}, "sites": [["Cs", "1a", 0, 0, 0], ["Rb", "1b", 0.463, 0.5, 0.5233], ["H", "1a", 0.7057, 0, 0.3677], ["H", "1b", 0.7594, 0.5, 0.1553], ["S", "1a", 0.965, 0, 0.5025], ["S", "1b", 0.4972, 0.5, 0.0231]]}}, "values": {"formation_energy_eV_per_atom": -0.917, "energy_above_hull_meV_per_atom": 33, "cohesive_energy_eV_per_atom": 2.99, "band_gap_eV": 3.56, "gap_is_direct": true, "least_direct_gap_eV": 3.56, "density_g_per_cm3": 2.82, "volume_Å3_per_atom": 27.87, "magnetic_order": "none", "dimensions_of_bonding": 3, "is_polar": true, "nearest_neighbours_Å": {"H–S": 1.35, "Cs–S": 3.45, "Rb–S": 3.5}, "neighbours": {"Cs": "6 S at 3.45 to 3.59 Å [CsS₆ octahedron, angles 75 to 100°]", "Rb": "6 S (2 at 3.50, 1 at 3.51 and 3 at 3.53 Å) [RbS₆ octahedron, angles 77 to 99°]", "H1": "1 S at 1.35 Å", "H2": "1 S at 1.35 Å", "S1": "1 H at 1.35 Å, 2 Cs at 3.45 and 3.59 Å and 4 Rb (2 at 3.50 and 2 at 3.53 Å)", "S2": "1 H at 1.35 Å, 4 Cs (2 at 3.48 and 2 at 3.55 Å) and 2 Rb at 3.51 and 3.53 Å"}, "lowest_mixture_of_other_formulas": [{"formula": "CsSH", "space_group": "I4/m", "share_of_atoms": 0.5, "formation_energy_eV_per_atom": -0.973, "structure_is_from": "the Materials Project"}, {"formula": "RbSH", "space_group": "I4/m", "share_of_atoms": 0.5, "formation_energy_eV_per_atom": -0.928, "structure_is_by_analogy": true}], "energy_above_that_mixture_meV_per_atom": 33}, "notes_on_the_results": {"notes": ["No moments survive from a start with parallel spins.", "The band gap is direct, at Γ."], "on_the_method": {"known_error": "On compounds with a large volume per atom in our tests, it missed measured formation enthalpies by 0.06 eV per atom and volumes by 1.7% on average. Its competing phases and elements may have used any of our builds. Put on one zero, their energies agreed within 0.13 meV per atom in nine of ten, but about one magnetic run in fifty ended in another state."}}, "run_times": {"relaxation_and_ground_state": ["The learned potential PET-MAD, first guess at the structure, which DFT may not use (6 atoms): 14 s on 4 vCPUs (AMD EPYC).", "r²SCAN+rVV10 single point, 2 runs (6 atoms): 14 s (60 k-points, spin-polarised) and 16 s (224 k-points) on 4 vCPUs (Intel Xeon).", "r²SCAN+rVV10 relaxation (6 atoms, 60 k-points, 6 steps): 17 s on 4 vCPUs (Intel Xeon).", "r²SCAN+rVV10 single point with band energies, 2 runs (6 atoms, 60 k-points): 8 s (bands at 15 k-points) and 20 s (bands at 134 k-points) on 4 vCPUs (Intel Xeon).", "Together these used 5.9 vCPU-minutes."]}}